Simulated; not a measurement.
{"formula": "CrFe2Pd6", "space_group": "Fmmm", "property": "magnetocrystalline anisotropy and orbital moments", "method": {"name": "r²SCAN with spin–orbit coupling, in the projected form, by second variation, summed by tetrahedra", "program": "dft", "known_error": "On 20 ferromagnetic metals in our tests, given their measured structures and orders, it had the measured easy direction for 16 and the anisotropy constant within a factor of two for 10, but another order can reverse its sign. r²SCAN has no unique form for spins that can tilt. On 60 random magnets with small cells, in the DFT code but with smearing, older PAW data and coarser k-meshes, the spin–orbit part in its multicollinear form, which we trust less, differed from the projected form's by a median of 21%, and had the other sign for 6. In the projected form, second variation came within 10% of self-consistent runs for 56 of the 58 of those that had both."}, "notes": ["In the calculated order, spins are opposed in all of the Cr–Fe pairs at 2.77 Å and in none of the Fe–Fe pairs at 2.91 Å. The real crystal's pattern can be another.", "Spin–orbit coupling is added to the collinear state by second variation. In r²SCAN the spin moments within atomic spheres are Cr −3.20, Fe 3.46, Pd1 0.17, Pd2 0.23 μB. The magnetic atoms are taken to be those of Cr and Fe.", "The anisotropy field is 2K/M, the magnetic hardness is √(K/μ₀M²), and the bound on the energy product is for a coercivity as large as that field.", "The anisotropy is for 0 K, and includes the dipolar energy. We haven't tested the orbital moments against measurements.", "An element's sites are numbered as they come in the structure.", "The remaining notes are on the crystal's structure and ground state.", "r²SCAN can give a metal moments that are too large, or that the real one lacks, and can choose the wrong order."], "structure": {"cell": {"a": 3.975, "b": 10.888, "c": 11.93}, "sites": [["Cr", "4a", 0, 0, 0], ["Fe", "8i", 0, 0, 0.3388], ["Pd", "8h", 0, 0.3391, 0], ["Pd", "16m", 0, 0.1546, 0.1692]], "relaxed_in": "r²SCAN", "starting_structure": "a calculated one from the Alexandria database"}, "values": {"anisotropy_constant_MJ_per_m3": 0.11, "anisotropy_energy_meV_per_magnetic_atom": 0.029, "easy_axis": "c", "hard_axis": "b", "direction_is_clear_of_the_k_point_error": true, "anisotropy_field_T": 0.66, "magnetic_hardness_parameter": 0.91, "bound_on_the_energy_product_kJ_per_m3": 32, "spin_magnetisation_T": 0.4, "orbital_moments_μB": {"spins along c": {"Cr": 0.006, "Fe": 0.046, "Pd1": 0.028, "Pd2": 0.029}, "spins along a": {"Cr": 0.008, "Fe": 0.046, "Pd1": 0.023, "Pd2": 0.031}}}, "ground_state": {"method": "r²SCAN", "program": "dft", "energy_above_hull_meV_per_atom": 0, "magnetic_order": "ferrimagnetic"}, "notes_on_the_results": {"notes": ["The easiest direction is c. Spins along a cost 0.0287 meV per magnetic atom more, and along b, the hardest, 0.1364. The barrier between the first two is K = 0.107 MJ/m³, to within about 0.034 from the k-points and how they are summed.", "In meV per magnetic atom, the energy along a less that along c is made of +0.065 from spin–orbit coupling in second variation with smearing, −0.013 from removing the smearing and −0.024 from the dipolar fields between the atoms (without a sample's shape). Half the change in each element's spin–orbit energy is Cr −0.008, Fe +0.016, Pd +0.054. That splits what two elements cause together equally between them, and would add up to the first part if second order were exact.", "Orbital moments are means over a site's atoms, projected on orthogonalised (Löwdin) atomic orbitals, in second variation, and positive where parallel to the atom's spin.", "The dipolar part is summed over the spin density of the run without spin–orbit coupling. It leaves out each atom's field on itself, taking an atom to be all the points that lie nearest to it.", "In its projected form, r²SCAN sees the spin density only along the direction that is being tested, so a tilt of the spins away from that direction has no exchange field.", "The finest k-mesh has 3,000 points. The directions' energies are summed on it by tetrahedra, which have no smearing but converge more slowly with the k-mesh. The density, the spin and orbital moments and the elements' shares have a Gaussian smearing of 0.1 eV. The PAW data and the cutoff, of 561 eV, are the defaults of the DFT code."]}, "run_times": {"this_property": ["r²SCAN single point (9 atoms, 375 k-points, spin-polarised): 32 s on 4 vCPUs (Intel Xeon).", "NumPy and SciPy, dipolar sum over the spin density: 5 s on 4 vCPUs (Intel Xeon).", "r²SCAN single point with force-theorem magnetic anisotropy, continued from the converged state (9 atoms, 375 k-points, 3,000-point k-mesh for the non-self-consistent bands, spin-polarised): 5.1 min on 4 vCPUs (Intel Xeon).", "Together these used 23 vCPU-minutes."]}}